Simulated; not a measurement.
{"formula": "Sc3AuAl3Sn2", "space_group": "P-62m", "property": "orbital make-up of the electronic states", "method": {"name": "r²SCAN, with Löwdin's projections of the states", "program": "our DFT code", "known_error": "In our tests on 61 crystals, our DFT code and VASP agreed within 0.05 eV on a centre and 1 point on a share nine times in ten, but another choice of orbitals often changes a share by 10 to 60% of itself, and typically moves a centre by 0.1 eV, or by 0.3 for an early metal's d and 0.7 for a metal's p."}, "notes": ["Our DFT code projects the states on free atoms' orbitals, made orthogonal by Löwdin's method, and our own script averages over energy, so counts and shares are approximate.", "A shell's centre is the mean energy of the middle 80% of its filled states, over all its element's atoms, and its marks are the means around their 10% and 90% points. Its count includes its share of the bonds, so a formally empty shell has one too.", "Energies are from the Fermi level, and states are counted down to −12 eV, or −17 for Sc 3d, Al 3p, Sn 5s and Sn 5p. A shell may have gaps between its marks, so its centre is a mean and needn't be a level. Weight in a distant band can pull a mark far out, and the centre too.", "Densities of states are of both spins, and are converged to about 5%, except beside narrow peaks and in dips. Those at the Fermi level are averaged over about 0.1 eV, so beside a steep edge they take in its tail.", "The rest of the states lies in shells that aren't named, such as most elements' outer s, or in no orbital, as between the atoms. Most metals' empty p shells aren't projected on, so their neighbours' counts and shares take in part of that weight.", "The d shell of Sc is wide enough to take in part of the neighbours' states, so its weight in the filled states and at the Fermi level can be too high.", "These states are calculated without spin–orbit coupling, which would split Au 5d and Sn 5p."], "values": {"filled_shells": {"Sc 3d": {"electrons_per_atom": 1.9, "centre_eV": -2.03, "lower_mark_eV": -6.1, "upper_mark_eV": -0.2}, "Au 5d": {"electrons_per_atom": 9.5, "centre_eV": -6.38, "lower_mark_eV": -7.1, "upper_mark_eV": -5.0}, "Al 3p": {"electrons_per_atom": 2.4, "centre_eV": -4.01, "lower_mark_eV": -8.6, "upper_mark_eV": -1.1}, "Sn 5s": {"electrons_per_atom": 1.3, "centre_eV": -8.39, "lower_mark_eV": -10.0, "upper_mark_eV": -4.3}, "Sn 5p": {"electrons_per_atom": 3.1, "centre_eV": -3.28, "lower_mark_eV": -6.2, "upper_mark_eV": -1.4}}, "states_at_the_fermi_level_per_eV_per_atom": 0.67, "mean_states_per_eV_per_atom_in_ranges_from_the_fermi_level": {"−1.5 to 0 eV": 0.33, "−0.3 to 0 eV": 0.55, "0 to 0.3 eV": 0.64, "0 to 1.5 eV": 0.73}, "shares_at_the_fermi_level_percent": {"Sc 3d": 59, "Al 3p": 15, "Sn 5p": 8, "Au 5d": 4, "Sn 5s": 1, "the rest": 13}, "states_at_the_fermi_level_per_eV_per_atom_of_its_element": {"Sc 3d": 1.18, "Au 5d": 0.22, "Al 3p": 0.31, "Sn 5s": 0.036, "Sn 5p": 0.25}}, "structure": {"cell": {"a": 7.08, "c": 4.15}, "sites": [["Sc", "3f", 0.3986, 0, 0], ["Au", "1a", 0, 0, 0], ["Al", "3g", 0.7675, 0, 0.5], ["Sn", "2d", "1/3", "2/3", 0.5]], "relaxed_in": "r²SCAN", "starting_structure": "a calculated one from the Alexandria database"}, "ground_state": {"method": "r²SCAN", "program": "our DFT code", "energy_above_hull_meV_per_atom": 59, "magnetic_order": "none"}, "notes_on_the_results": {"notes": ["Within 1.5 eV of the Fermi level the density of states, per eV and atom and averaged over about 0.1 eV, is highest (1.18) at +1.35 eV. Within 1.5 eV of the Fermi level it is lowest (0.14) at −0.95 eV."]}, "run_times": {"this_property": ["Our DFT code, r²SCAN single point with density of states (9 atoms, 324 k-points, 1,936-point k-mesh for the density of states): 20 s on 16 vCPUs (AMD EPYC)."]}}